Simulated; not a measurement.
{"reaction": "Sb(OiPr)3 → SbH(OiPr)2 + Me2CO", "what": "β-Hydride elimination from OiPr in triisopropoxoantimony, in the gas", "ligands": {"OiPr": "isopropoxo"}, "about": "Each species is calculated as one uncharged molecule in vacuum, in its lowest form found, whatever its form in a real solid, liquid or vapour. Molecules are chosen to fill series, and some have never been made.", "series": ["β-Hydride elimination from OiPr in M(OiPr)3, in the gas", "β-Hydride elimination from X in SbX3, in the gas"], "method": {"program": "The DFT code, in Gaussian basis sets, with all electrons and scalar relativity (X2C).", "structures": "Shapes, conformers and spins were searched with the learned potential OrbMol-v2. The lowest few of each spin were then relaxed in PBE0-D3(BJ), which also gave the harmonic vibrations. That used x2c-TZVPPall on C and H, and the energies' basis on other atoms.", "energies": "Single points on those structures, each with a search for lower electronic states, in x2c-TZVPPall (quadruple zeta from K on) with added diffuse functions, and with no counterpoise correction. Open shells are unrestricted, and so is a singlet where that lowers it. Each species has the spin that is lowest in ωB97M-V, which is the main method. ωB97M(2) is a double hybrid.", "CCSD(T)": "On restricted Hartree–Fock orbitals, in x2c-TZVPPall, plus MP2's change on going to x2c-QZVPPall with added diffuse functions. Hf to Hg instead have cc-pwCVTZ-PP and cc-pwCVQZ-PP, with core potentials. The valence is correlated, with any shells just under it, and the rest is frozen. It isn't extrapolated to a complete basis.", "thermal_terms": "An ideal gas at 1 bar, of rigid rotors with PBE0-D3(BJ)'s unscaled harmonic vibrations. The entropy of modes under about 100 cm⁻¹ is damped by Grimme's formula. Only one conformer counts, so entropies and free energies of floppy molecules are rough. All the methods share these terms, and the spin–orbit shift.", "charges_and_bond_orders": "Intrinsic charges and spin populations come from the DFT code's own form of intrinsic atomic orbitals, and bond orders are Wiberg–Mayer indices in similar orbitals.", "spin_orbit_coupling": "Its shift is that of self-consistent two-component PBE0, in a triple-zeta basis with spin–orbit core potentials on heavy atoms. A light degenerate radical has its first-order lowering instead, and a free F, Cl or Br atom has its hydride's shift plus that lowering (an atom's from the DFT code's built-in PBE atom)."}, "check_against_measurements": "This kind of step is unchecked, as the check had no such case. On 16 measured enthalpies of reductive elimination (of H2, CH4, SiH4 or a halogen, mostly from groups 13 and 14), ωB97M-V is off by a mean of 11 kJ/mol (3.7%), and passes the marks that were set beforehand.", "check_of_the_search": "Of 139 random reactions that were searched again, with 2.5 times the effort and other random starts, 0 of 263 species and 2 of 32 saddles came out over 4 kJ/mol lower. The largest fall in a barrier was 41 kJ/mol (13%). The reaction enthalpies moved by a mean of 0.1 kJ/mol (0.04%). That leaves out 1 whose repeat hadn't ended.", "products_less_reactants": {"enthalpy_at_298_K_kJ_per_mol": {"ωB97M-V": 108.1, "PBE0-D3(BJ)": 106.8, "r²SCAN-D4": 107.6, "ωB97M(2)": 111.1, "CCSD(T)": 111.7}, "agreement": "The 5 values agree on its sign. They span 5 kJ/mol, or 5% of ωB97M-V's.", "its_parts_kJ_per_mol": {"ωB97M-V electronic energy": 126.7, "spin–orbit shift": -0.5, "PBE0-D3(BJ) zero-point energy": -19.2, "heating to 298 K": 1.2}, "PBE0-D3(BJ)_entropy_at_298_K_J_per_mol_K": 190, "ωB97M-V_Gibbs_energy_at_1_bar_kJ_per_mol": {"298 K": 51, "500 K": 11, "700 K": -30}, "D3(BJ)_dispersion's_part_of_PBE0's_value_kJ_per_mol": 19.0}, "barrier": {"path": "One step, in the reactant's spin, in which a hydrogen moves from the ligand's β carbon to the centre, through a four-membered ring. No other mechanism was searched, and one may be faster.", "search": "It's the lowest found in 48 tries with the learned potential OrbMol-v2, refined in PBE0-D3(BJ). Only the potential's own saddle, which lies close by, was followed downhill to both sides.", "check_against_measurements": "This reaction counts as unchecked, as the check had too few cases like it. A check on 9 measured activation energies (of β-hydride elimination from alkyls of B, Al and Ga, and of the decay of SiH4, Si2H6 and GeH4) missed its marks, as only 5 gave a saddle in PBE0. With ωB97M-V added for such saddles, 9 of the same cases give one, and ωB97M-V is off by a mean of 10 kJ/mol (6.3%), and most on Si2H6, whose saddle lies under its products. Its changes between like molecules are 83% off, and too few are clear for a verdict.", "from_the_separate_reactants_to_the_saddle_without_tunnelling": {"enthalpy_at_298_K_kJ_per_mol": {"ωB97M-V": 173.1, "PBE0-D3(BJ)": 158.1, "r²SCAN-D4": 147.9, "ωB97M(2)": 173.7, "CCSD(T)": 173.4}, "agreement": "The 5 values agree on its sign. They span 26 kJ/mol, or 15% of ωB97M-V's.", "its_parts_kJ_per_mol": {"ωB97M-V electronic energy": 189.6, "spin–orbit shift": 0.0, "PBE0-D3(BJ) zero-point energy": -15.6, "heating to 298 K": -0.9}, "PBE0-D3(BJ)_entropy_at_298_K_J_per_mol_K": -7, "ωB97M-V_Gibbs_energy_at_1_bar_kJ_per_mol": {"298 K": 175, "500 K": 175, "700 K": 175}, "D3(BJ)_dispersion's_part_of_PBE0's_value_kJ_per_mol": 0.3}, "saddle_in_PBE0-D3(BJ)": {"imaginary_wavenumber_cm⁻¹": 506, "breaking": [{"bond": "C–H", "length_Å": 1.449, "order": 0.39}, {"bond": "Sb–O", "length_Å": 2.347, "order": 0.26}], "forming": [{"bond": "Sb–H", "length_Å": 1.882, "order": 0.42}], "moving_hydrogen's_intrinsic_charge_e": -0.09, "centre's_intrinsic_charge_e": 1.36, "atoms_Å": "Sb 0.000 0.000 0.000; C 2.051 -3.195 1.912; C 0.907 -2.210 1.800; C 0.774 -1.341 3.035; O 1.163 -1.419 0.644; H 2.130 -3.793 1.003; H 2.996 -2.667 2.056; H 1.896 -3.868 2.757; H -0.034 -2.750 1.657; H 1.673 -0.736 3.175; H -0.091 -0.678 2.954; H 0.629 -1.956 3.926; C 2.310 -1.156 -2.547; C 2.642 -0.056 -1.556; C 3.585 0.973 -2.146; O 1.465 0.622 -1.153; H 1.659 -1.903 -2.089; H 1.803 -0.736 -3.420; H 3.217 -1.661 -2.883; H 3.111 -0.512 -0.677; H 3.798 1.756 -1.418; H 4.528 0.508 -2.442; H 3.136 1.437 -3.026; C -3.012 -1.420 -1.487; C -1.781 -1.814 -0.703; C -1.149 -3.129 -1.101; O -1.743 -1.476 0.542; H -2.881 -1.542 -2.562; H -3.830 -2.070 -1.158; H -3.292 -0.392 -1.258; H -0.849 -0.943 -1.389; H -1.776 -3.930 -0.697; H -0.156 -3.224 -0.663; H -1.086 -3.246 -2.183"}}, "rates": {"method": "Transition-state theory for this one path, with no tunnelling or recrossing. It's capped where the step or its reverse would outrun the collisions of hard spheres 5 Å across. It's the forward rate alone, in the high-pressure limit, so a small molecule at a reactor's pressure can be far slower, and a surface far faster. The rates aren't checked against measurements, and an error of 10 kJ/mol changes one 8-fold at 300 °C. The methods share their entropies, whose error can be tenfold too, and isn't in the spread.", "200 °C": {"log10_of_the_rate_per_s": {"ωB97M-V": -6.4, "PBE0-D3(BJ)": -4.7, "r²SCAN-D4": -3.6, "ωB97M(2)": -6.4, "CCSD(T)": -6.4}, "spread_across_methods_in_powers_of_ten": 2.8, "in_ωB97M-V": {"set_by": "the saddle", "ΔH_kJ_per_mol": 173, "log10_of_the_prefactor_of_exp(−ΔH/RT)_per_s": 12.7}}, "300 °C": {"log10_of_the_rate_per_s": {"ωB97M-V": -2.9, "PBE0-D3(BJ)": -1.5, "r²SCAN-D4": -0.6, "ωB97M(2)": -3.0, "CCSD(T)": -2.9}, "spread_across_methods_in_powers_of_ten": 2.3, "in_ωB97M-V": {"set_by": "the saddle", "ΔH_kJ_per_mol": 173, "log10_of_the_prefactor_of_exp(−ΔH/RT)_per_s": 12.8}}, "400 °C": {"log10_of_the_rate_per_s": {"ωB97M-V": -0.5, "PBE0-D3(BJ)": 0.7, "r²SCAN-D4": 1.5, "ωB97M(2)": -0.5, "CCSD(T)": -0.5}, "spread_across_methods_in_powers_of_ten": 2.0, "in_ωB97M-V": {"set_by": "the saddle", "ΔH_kJ_per_mol": 173, "log10_of_the_prefactor_of_exp(−ΔH/RT)_per_s": 12.9}}}, "species": [{"species": "Sb(OiPr)3", "name": "triisopropoxoantimony", "formula": "C9H21O3Sb", "spin": "singlet", "starts_relaxed": {"by the learned potential": 52, "by DFT, until clearly higher": 2}, "in_PBE0-D3(BJ)": {"bonds_to_the_centre": [{"ligand": "OiPr", "count": 1, "distances_Å": {"Sb–O": 1.959}, "bond_order": 0.72, "relaxed_force_constant_N_per_m": 301, "ligand's_intrinsic_charge_e": -0.49}, {"ligand": "OiPr", "count": 2, "distances_Å": {"Sb–O": 1.939}, "bond_order": 0.77, "relaxed_force_constant_N_per_m": 319, "ligand's_intrinsic_charge_e": -0.47}], "angles_degrees": {"O–Sb–O": [93, 96, 101]}, "centre's_charge_e": {"intrinsic": 1.44, "Bader": 1.91}, "dipole_moment_D": 1.36, "highest_filled_level_eV": -7.31, "orbital_gap_eV": 6.68, "zero_point_energy_kJ_per_mol": 772.2, "entropy_at_298_K_J_per_mol_K": 579, "strongest_harmonic_infrared_bands_[cm⁻¹,km/mol]": [[620, 134], [994, 290], [1146, 145], [1160, 121], [3131, 190]], "atoms_Å": "Sb 0.000 0.000 0.000; C 1.611 -3.629 1.200; C 1.011 -2.289 1.572; C 1.572 -1.752 2.874; O 1.286 -1.387 0.510; H 1.186 -3.991 0.263; H 2.691 -3.531 1.072; H 1.418 -4.371 1.978; H -0.076 -2.417 1.679; H 2.651 -1.609 2.785; H 1.121 -0.790 3.127; H 1.380 -2.443 3.697; C 1.690 -0.516 -3.798; C 1.884 -0.523 -2.297; C 3.231 0.037 -1.888; O 0.842 0.266 -1.726; H 0.720 -0.935 -4.065; H 1.740 0.506 -4.180; H 2.468 -1.107 -4.287; H 1.812 -1.551 -1.927; H 3.347 -0.006 -0.804; H 4.042 -0.539 -2.339; H 3.321 1.076 -2.212; C -1.958 -1.892 -2.718; C -1.307 -2.281 -1.406; C -1.933 -3.521 -0.802; O -1.449 -1.211 -0.478; H -1.852 -2.689 -3.457; H -3.023 -1.702 -2.563; H -1.502 -0.985 -3.115; H -0.242 -2.480 -1.582; H -2.991 -3.343 -0.597; H -1.442 -3.785 0.135; H -1.850 -4.368 -1.486"}}, {"species": "SbH(OiPr)2", "name": "hydridodiisopropoxoantimony", "formula": "C6H15O2Sb", "spin": "singlet", "starts_relaxed": {"by the learned potential": 32, "by DFT, until clearly higher": 3}, "in_PBE0-D3(BJ)": {"bonds_to_the_centre": [{"ligand": "H", "count": 1, "distances_Å": {"Sb–H": 1.724}, "bond_order": 0.93, "relaxed_force_constant_N_per_m": 213, "ligand's_intrinsic_charge_e": -0.14}, {"ligand": "OiPr", "count": 1, "distances_Å": {"Sb–O": 1.964}, "bond_order": 0.75, "relaxed_force_constant_N_per_m": 305, "ligand's_intrinsic_charge_e": -0.48}, {"ligand": "OiPr", "count": 1, "distances_Å": {"Sb–O": 1.95}, "bond_order": 0.77, "relaxed_force_constant_N_per_m": 317, "ligand's_intrinsic_charge_e": -0.47}], "angles_degrees": {"H–Sb–O": [90, 94], "O–Sb–O": [102]}, "centre's_charge_e": {"intrinsic": 1.08, "Bader": 1.61}, "dipole_moment_D": 0.64, "highest_filled_level_eV": -7.32, "orbital_gap_eV": 6.59, "zero_point_energy_kJ_per_mol": 533.5, "entropy_at_298_K_J_per_mol_K": 473, "strongest_harmonic_infrared_bands_[cm⁻¹,km/mol]": [[618, 69], [997, 231], [1148, 192], [1908, 194], [3132, 131]], "atoms_Å": "Sb 0.000 0.000 0.000; H -0.768 -1.378 -0.695; C -0.147 2.773 -3.109; C -0.126 2.421 -1.638; C -0.950 3.387 -0.807; O -0.624 1.096 -1.506; H 0.460 2.070 -3.681; H 0.238 3.782 -3.273; H -1.171 2.728 -3.487; H 0.917 2.462 -1.285; H -0.937 3.108 0.248; H -1.989 3.378 -1.144; H -0.564 4.404 -0.899; C -3.345 -0.379 2.502; C -2.758 -0.140 1.127; C -3.552 0.879 0.334; O -1.415 0.294 1.309; H -3.349 0.551 3.073; H -2.757 -1.116 3.049; H -4.373 -0.741 2.424; H -2.753 -1.090 0.572; H -3.549 1.840 0.854; H -3.119 1.022 -0.656; H -4.587 0.551 0.219"}}, {"species": "Me2CO", "name": "acetone", "formula": "C3H6O", "smiles": "CC(C)=O", "spin": "singlet"}], "run_times": ["search over shapes, conformers and spins, with the learned potential OrbMol-v2, 3 runs (10 to 34 atoms): 17 to 417 s each on 4 vCPUs (AMD EPYC, Intel Xeon).", "PBE0-D3(BJ) relaxations and vibrations, in the DFT code (34 atoms): 405 s on 16 vCPUs (AMD EPYC).", "single points in four functionals, with PBE0's charges and bond orders, in the DFT code, 2 runs (34 atoms): 228 to 230 s each on 16 vCPUs (AMD EPYC).", "PBE0-D3(BJ) relaxations and vibrations, in the DFT code (24 atoms): 624 s on 8 vCPUs (AMD EPYC).", "single points in four functionals, with PBE0's charges and bond orders, in the DFT code (24 atoms): 217 s on 8 vCPUs (AMD EPYC).", "PBE0-D3(BJ) relaxations and vibrations, in the DFT code (10 atoms): 15 s on 4 vCPUs (AMD EPYC).", "single points in four functionals, with PBE0's charges and bond orders, in the DFT code (10 atoms): 29 s on 4 vCPUs (AMD EPYC).", "PBE0 single points without and with spin–orbit coupling, in the DFT code, 2 runs (34 atoms): 31 to 36 s each on 16 vCPUs (AMD EPYC).", "CCSD(T) in a triple-zeta basis, and MP2 in a quadruple-zeta one, in the DFT code, 3 runs (24 to 34 atoms): 26 to 70 s each on one H200.", "PBE0 single points without and with spin–orbit coupling, in the DFT code (24 atoms): 26 s on 8 vCPUs (AMD EPYC).", "PBE0 single points without and with spin–orbit coupling, in the DFT code (10 atoms): 5 s on 4 vCPUs (AMD EPYC).", "CCSD(T) in a triple-zeta basis, and MP2 in a quadruple-zeta one, in the DFT code (10 atoms): 11 s on 8 vCPUs (AMD EPYC).", "search for the saddle point, with the learned potential OrbMol-v2 (34 atoms): 983 s on 4 vCPUs (AMD EPYC).", "PBE0-D3(BJ) saddle search and vibrations, in the DFT code (34 atoms): 290 s on 16 vCPUs (AMD EPYC)."]}